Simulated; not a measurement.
{"formula": "FeNb2O6", "space_group": "Pbcn", "property": "effective masses", "method": {"name": "r²SCAN+U without spin–orbit coupling or phonons, as the bare bands' conductivity masses, averaged over each edge's carriers at 300 K", "program": "The DFT code and BoltzTraP2 26.3.1"}, "notes": ["A carrier's mass is the harmonic mean over directions.", "The distance to the next band is the least at one k-point, among the states within 0.1 eV of the edge.", "The moments are held in their order, which a real crystal may have lost at 300 K. Another order, even of nearly the same energy, can halve or double a heavy mass.", "Values are capped at 50 mₑ. A heavier mass is only rough, and the interpolation's noise can make it far too light.", "These masses can depend strongly on the U, and with the same U two codes differed by a quarter in one of our tests. Real carriers in such a crystal may hop as small polarons, which are left out.", "Coordinates of k are in the reciprocal axes of the conventional cell.", "The remaining notes are on the crystal's structure and ground state.", "In our tests on oxides, the gap in r²SCAN with a U missed measured ones by 0.5 eV on average, and was about as often too wide as too narrow.", "r²SCAN+U can choose the wrong magnetic order, or give one to a crystal that really has none."], "caution": "Some of these results are doubtful; see the notes after them.", "structure": {"cell": {"a": 14.284, "b": 5.765, "c": 5.051}, "sites": [["Fe", "4c", 0, 0.168, 0.25], ["Nb", "8d", 0.1607, 0.3171, 0.7453], ["O", "8d", 0.0807, 0.1155, 0.8985], ["O", "8d", 0.0966, 0.3987, 0.4234], ["O", "8d", 0.2444, 0.3736, 0.0724]], "relaxed_in": "r²SCAN+U (U = 2.5 eV on Fe)", "starting_structure": "a measured one from the Crystallography Open Database"}, "values": {"electron_mass_mₑ": 6.1, "electron_masses_by_direction_mₑ": {"along b": 5.0, "along c": 6.3, "along a": 7.5}, "electron_density_of_states_mass_mₑ": 6.6, "effective_density_of_conduction_states_at_300_K_per_cm3": 4.3e+20, "conduction_bottom_at": "near k = (0.5, 0, 0.1)", "distance_to_the_next_conduction_band_of_its_spin_eV": 0.0, "hole_mass_mₑ": 21, "hole_masses_by_direction_mₑ": {"along c": 7.6, "along b": "over 50", "along a": "over 50"}, "hole_density_of_states_mass_mₑ": 15, "effective_density_of_valence_states_at_300_K_per_cm3": 1.4e+21, "valence_top_at": "Γ", "distance_to_the_next_valence_band_of_its_spin_eV": 0.1}, "ground_state": {"method": "r²SCAN+U", "program": "dft", "energy_above_hull_meV_per_atom": 0, "magnetic_order": "antiferromagnetic", "kind_of_order_is_decided_in_this_method": false}, "notes_on_the_results": {"notes": ["The valence band comes within 0.02 eV of its top at a point near k = (0.5, 0, 0.1) too.", "Holes, whose edge lies at Γ: 7.61 mₑ along c, 110 along b and 13000 along a, with a harmonic mean of 21.4. Their band comes within 0.02 eV of that edge at a point near k = (0.5, 0, 0.1), where the gap counts as direct. Their density-of-states mass, with all bands and valleys, is 14.7 mₑ. At the edge's own wavevector, the next band of its spin lies 0.20 eV lower. Among the states within 0.1 eV of the edge, that vertical distance falls to about 0.10 eV.", "The remaining notes are on the crystal's structure and ground state.", "The magnetic order is undecided, since the lowest states are too close to rank with confidence.", "The gap depends on the order: in r²SCAN+U and on the same k-points, another state, with a net moment of 4.0 μB per formula unit, has a gap that is 0.11 eV narrower."], "on_the_method": {"known_error": "We have no test on magnets or on bands as narrow as its electrons' and holes', whose masses depend strongly on the functional and the U, and whose real carriers often hop as small polarons."}}, "run_times": {"this_property": ["r²SCAN+U single point with band energies, 6 runs (36 atoms, 100 k-points, spin-polarised): from 30 s (bands at 2 k-points) to 2.5 min (bands at 320 k-points) on 16 vCPUs (AMD EPYC), summing to 9.2 min.", "BoltzTraP2, band interpolation and Boltzmann transport (36 atoms, 26 bands, 487 irreducible k-points): 6 s on 4 vCPUs (AMD EPYC).", "Together these used 2.5 vCPU-hours."]}}